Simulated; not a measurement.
{"material": "amorphous SiO₂/largely crystalline HfO₂ with an oxide layer of 75% Rb and 25% Ge", "family": "dipole layers between amorphous silica and largely crystalline hafnia", "design": {"dopant": "Rb", "codopant": "Ge", "share": 25}, "added_cations_1e14_per_cm2": {"Ge": 1.81, "Rb": 5.44}, "method": "Learned potentials made this structure. NEP89 quenched the two films, and PET-MAD relaxed them, and then, with every mass set to 25 u, melted the middle of the stack at 5000 K, held it at 3200 K for 4.5 ps, cooled it to 1400 K in 9 ps and then to 100 K, and relaxed it. r²SCAN at 500 eV (PAW, Γ point, dipole correction) then relaxed it for up to 12 steps, towards 0.12 eV/Å. Atoms tagged 0 stayed where the potentials put them, and those tagged 2 moved as one body. The undoped stacks' and crystalline oxides' values were calculated beforehand in the DFT code, with the same PAW files. A threshold shift is the vacuum step of a blank, which is the same stack with a layer of HfO₂, less this stack's.", "check_against_measurements": "This method missed its check: for six elements, differences between mean shifts were 0.32 V off, where 0.25 was allowed and predicting no change gives 0.44. That supports a large change's direction, and not its size. The other quantities are unchecked. No measured shift was compared for Ge. No measured shift was compared for Rb.", "limits": "There is no silicon channel, gate metal or fixed charge, and the layer was put at the interface by hand. The potentials have no explicit long-range electrostatics. PET-MAD's energies favour large dipoles more than r²SCAN's do, so it probably exaggerates differences between layers. The slab's free faces can set its gap. The melt's height is fixed by an assumed volume for each oxide, which the added thickness mostly repeats.", "note": "This is one small glass. Its step scatters from glass to glass by 0.6 to 1.2 V, depending on the layer, so only the mean of many is a prediction. A state's shares are as the DFT code divides it among the atoms, and another division would give other shares.", "zero_of_the_shifts": "The blank only adds HfO₂ to HfO₂, which should shift nothing, yet its vacuum step lies 0.26 ± 0.05 V from that of the stack with no layer, for an unknown cause. So the zero of these shifts is unsure by about that much, and those from the blank were mostly more negative than the measured ones.", "threshold_shift_of_all_cells_V": {"mean": -1.638, "standard_error": 0.102, "cells": 123, "mean_from_the_stack_with_no_layer": -1.373}, "r2SCAN": {"vacuum_step_hafnia_less_silica_eV": -0.232, "slab_gap_eV": 3.79, "highest_filled_state_shares": {"Si": 0.0, "O": 0.95, "Hf": 0.01, "Rb": 0.02, "Ge": 0.03}, "lowest_empty_state_shares": {"Si": 0.17, "O": 0.64, "Hf": 0.02, "Rb": 0.15, "Ge": 0.02}, "threshold_shift_V": -1.861, "largest_force_left_eV_per_angstrom": 0.087, "dopants": {"Ge": {"effective_coordination_number": 3.84, "oxygen_bond_angstrom": 1.766, "share_of_its_oxygens_on_Si": 0.12, "share_of_its_oxygens_on_Hf": 0.62}, "Rb": {"effective_coordination_number": 5.01, "oxygen_bond_angstrom": 2.92, "share_of_its_oxygens_on_Si": 0.42, "share_of_its_oxygens_on_Hf": 0.5}}, "Si_O_Si_bridges": 47, "oxygens_on_one_Si": 2, "O_O_bonds": 0}, "structure_from_the_learned_potentials": {"cell_angstrom": [10.5, 10.5, 29.0], "elements": "Si O Si Si Si O O O O Si O O Si O O O O O Si O O Si O O Si Si O Si O Si O O O O Si O O Si O Si O O O Si Si O Si Si Si O Si O O O Si O O O O O O O O Si O O O O O Si O O O Hf Hf Hf Hf Hf Hf O Hf O Hf O O O O O Hf Hf O O O O Hf O O O Hf O O O O O Hf O O O O Hf Hf Hf Hf O O O O O O O O Hf O Hf O O O Hf O O O O Hf O O O O Hf O Hf O O Hf O O Rb O Rb O Rb Ge O O Ge Rb Rb Rb O O", "tags": "111101100011101111100011001001100010010001111001001111000110010000110111121221211111212122211222211112121211212212112211112112211122112222221222111111111111111", "positions_angstrom": [[9.325, 8.67, 11.501], [8.753, 10.152, 11.529], [6.613, 7.696, 11.746], [2.17, 7.04, 9.217], [8.864, 7.868, 6.183], [10.156, 1.837, 12.088], [1.232, 5.764, 9.561], [5.533, 2.681, 6.52], [7.373, 4.471, 5.88], [2.384, 2.802, 8.736], [2.955, 9.547, 12.404], [9.495, 4.297, 10.156], [5.101, 4.965, 11.596], [10.433, 10.126, 8.411], [4.453, 10.004, 10.27], [8.875, 1.359, 9.611], [9.379, 7.967, 10.027], [3.199, 1.653, 9.52], [8.023, 7.465, 9.24], [9.747, 3.645, 5.231], [7.304, 3.575, 8.324], [9.928, 2.061, 5.611], [6.103, 6.17, 12.002], [0.32, 8.713, 12.165], [4.35, 5.27, 8.64], [6.373, 3.944, 7.03], [2.297, 7.939, 10.537], [0.784, 9.171, 7.399], [3.167, 4.187, 8.521], [2.181, 5.458, 12.908], [0.99, 4.819, 11.945], [6.188, 0.344, 5.501], [8.029, 0.079, 7.347], [1.421, 7.861, 8.084], [0.604, 4.506, 10.38], [2.064, 2.247, 7.272], [4.922, 0.519, 7.854], [5.973, 2.014, 11.629], [10.311, 8.581, 6.262], [8.949, 4.845, 6.013], [3.718, 6.763, 8.719], [2.062, 7.082, 13.038], [8.167, 7.815, 12.325], [8.517, 4.551, 8.87], [4.588, 0.846, 9.381], [1.906, 10.106, 6.716], [2.13, 1.106, 6.139], [8.975, 1.265, 11.251], [5.07, 1.144, 6.354], [5.334, 5.141, 7.371], [4.488, 9.91, 11.896], [5.53, 8.749, 12.317], [5.714, 1.811, 10.044], [7.763, 5.887, 9.347], [7.746, 10.481, 5.741], [3.649, 1.097, 5.555], [9.071, 6.394, 5.508], [5.124, 4.905, 9.998], [5.599, 3.517, 12.166], [9.815, 1.931, 7.24], [0.899, 1.515, 5.14], [5.002, 0.903, 12.391], [9.45, 4.824, 7.57], [9.256, 0.728, 8.179], [8.181, 7.773, 7.668], [7.981, 8.925, 5.301], [3.604, 5.17, 12.163], [7.544, 1.851, 11.908], [8.751, 1.072, 5.024], [1.912, 8.341, 12.027], [6.785, 8.044, 10.135], [1.192, 3.142, 9.756], [1.803, 6.346, 20.266], [7.067, 9.185, 23.547], [4.895, 0.056, 16.208], [8.817, 6.601, 22.448], [5.315, 1.349, 22.446], [3.379, 4.96, 19.893], [5.315, 6.598, 22.449], [7.066, 6.689, 18.398], [7.205, 5.184, 19.816], [8.833, 6.464, 20.344], [5.442, 2.192, 18.38], [3.406, 10.481, 15.139], [1.814, 10.48, 23.917], [1.716, 9.083, 20.052], [0.07, 5.192, 21.969], [5.269, 6.076, 20.303], [0.066, 9.188, 23.548], [1.815, 6.599, 22.453], [0.063, 10.441, 21.964], [1.937, 1.117, 20.272], [1.868, 3.551, 16.859], [3.564, 10.436, 21.962], [0.066, 3.935, 23.55], [7.067, 2.462, 22.158], [1.814, 2.786, 23.973], [6.436, 3.881, 18.536], [8.972, 7.627, 18.207], [0.24, 8.751, 18.066], [8.678, 9.12, 19.488], [8.817, 8.036, 23.975], [8.43, 8.304, 16.416], [5.315, 10.478, 23.918], [7.142, 10.409, 19.87], [0.067, 7.718, 22.158], [5.554, 8.484, 16.882], [5.27, 2.035, 16.387], [8.814, 10.478, 23.922], [5.14, 7.538, 18.613], [8.817, 1.35, 22.447], [3.566, 9.185, 23.546], [0.071, 10.3, 19.654], [1.816, 8.039, 23.976], [5.373, 1.169, 20.303], [6.461, 9.91, 15.018], [7.068, 10.435, 21.962], [3.565, 7.711, 22.16], [5.414, 9.052, 19.888], [8.841, 0.992, 20.34], [1.747, 6.546, 16.522], [3.471, 10.117, 19.822], [0.065, 2.469, 22.155], [2.043, 2.27, 18.418], [10.081, 4.626, 15.567], [7.067, 7.712, 22.159], [8.813, 5.227, 23.919], [1.765, 7.442, 18.462], [3.64, 0.821, 18.142], [10.415, 6.176, 18.314], [5.316, 2.786, 23.972], [3.562, 5.184, 21.966], [10.403, 5.012, 19.93], [8.82, 3.941, 19.722], [7.063, 5.186, 21.964], [3.565, 2.462, 22.158], [5.314, 5.227, 23.922], [3.564, 3.934, 23.549], [8.817, 2.786, 23.975], [1.813, 1.351, 22.444], [3.842, 3.261, 19.05], [5.316, 8.037, 23.973], [7.066, 3.933, 23.547], [1.816, 5.228, 23.929], [6.594, 6.858, 14.698], [8.528, 5.15, 13.488], [6.79, 0.674, 18.102], [1.179, 9.03, 15.406], [1.513, 3.838, 19.651], [8.584, 0.817, 14.428], [6.838, 8.266, 15.602], [0.428, 1.086, 18.165], [2.179, 4.785, 14.356], [1.194, 4.957, 15.969], [8.855, 2.753, 17.321], [2.188, 1.92, 13.428], [4.798, 4.946, 15.836], [3.63, 6.143, 18.336], [3.398, 8.662, 18.294]]}, "structure_after_r2SCAN": {"cell_angstrom": [10.5, 10.5, 29.0], "elements": "Si O Si Si Si O O O O Si O O Si O O O O O Si O O Si O O Si Si O Si O Si O O O O Si O O Si O Si O O O Si Si O Si Si Si O Si O O O Si O O O O O O O O Si O O O O O Si O O O Hf Hf Hf Hf Hf Hf O Hf O Hf O O O O O Hf Hf O O O O Hf O O O Hf O O O O O Hf O O O O Hf Hf Hf Hf O O O O O O O O Hf O Hf O O O Hf O O O O Hf O O O O Hf O Hf O O Hf O O Rb O Rb O Rb Ge O O Ge Rb Rb Rb O O", "tags": "111101100011101111100011001001100010010001111001001111000110010000110111121221211111212122211222211112121211212212112211112112211122112222221222111111111111111", "positions_angstrom": [[9.305, 8.638, 11.496], [8.709, 10.109, 11.487], [6.607, 7.648, 11.748], [2.163, 7.022, 9.208], [8.864, 7.868, 6.183], [10.159, 1.758, 12.094], [1.218, 5.744, 9.521], [5.533, 2.681, 6.52], [7.373, 4.471, 5.88], [2.384, 2.802, 8.736], [2.931, 9.505, 12.396], [9.485, 4.292, 10.152], [5.102, 4.924, 11.567], [10.433, 10.126, 8.411], [4.419, 9.98, 10.263], [8.866, 1.348, 9.611], [9.38, 7.93, 10.025], [3.208, 1.661, 9.52], [8.018, 7.452, 9.239], [9.747, 3.645, 5.231], [7.304, 3.575, 8.324], [9.928, 2.061, 5.611], [6.118, 6.113, 11.971], [0.297, 8.693, 12.165], [4.35, 5.27, 8.64], [6.373, 3.944, 7.03], [2.27, 7.903, 10.537], [0.784, 9.171, 7.399], [3.167, 4.187, 8.521], [2.192, 5.41, 12.869], [0.99, 4.79, 11.913], [6.188, 0.344, 5.501], [8.029, 0.079, 7.347], [1.421, 7.861, 8.084], [0.596, 4.492, 10.356], [2.064, 2.247, 7.272], [4.922, 0.519, 7.854], [5.968, 1.964, 11.641], [10.311, 8.581, 6.262], [8.949, 4.845, 6.013], [3.718, 6.763, 8.719], [2.025, 7.03, 13.019], [8.159, 7.779, 12.322], [8.514, 4.546, 8.868], [4.581, 0.826, 9.389], [1.906, 10.106, 6.716], [2.13, 1.106, 6.139], [8.963, 1.222, 11.256], [5.07, 1.144, 6.354], [5.334, 5.141, 7.371], [4.465, 9.861, 11.893], [5.486, 8.676, 12.291], [5.726, 1.762, 10.053], [7.75, 5.877, 9.327], [7.746, 10.481, 5.741], [3.649, 1.097, 5.555], [9.071, 6.394, 5.508], [5.147, 4.868, 9.969], [5.567, 3.47, 12.147], [9.815, 1.931, 7.24], [0.899, 1.515, 5.14], [5.005, 0.843, 12.392], [9.45, 4.824, 7.57], [9.256, 0.728, 8.179], [8.181, 7.773, 7.668], [7.981, 8.925, 5.301], [3.593, 5.172, 12.071], [7.542, 1.82, 11.92], [8.751, 1.072, 5.024], [1.885, 8.303, 12.026], [6.783, 8.027, 10.136], [1.166, 3.127, 9.721], [1.908, 6.205, 20.183], [7.178, 9.04, 23.46], [4.922, -0.107, 16.164], [8.928, 6.456, 22.361], [5.426, 1.205, 22.358], [3.479, 4.816, 19.809], [5.426, 6.454, 22.362], [7.167, 6.538, 18.309], [7.313, 5.038, 19.731], [8.936, 6.33, 20.242], [5.547, 2.047, 18.285], [3.412, 10.319, 15.118], [1.925, 10.335, 23.829], [1.819, 8.946, 19.967], [0.181, 5.048, 21.882], [5.375, 5.927, 20.215], [0.178, 9.043, 23.461], [1.926, 6.455, 22.365], [0.174, 10.297, 21.877], [2.05, 0.983, 20.175], [1.945, 3.402, 16.745], [3.675, 10.292, 21.874], [0.177, 3.791, 23.463], [7.178, 2.318, 22.071], [1.925, 2.641, 23.886], [6.546, 3.731, 18.45], [9.065, 7.483, 18.132], [0.328, 8.619, 17.99], [8.763, 8.98, 19.398], [8.928, 7.892, 23.888], [8.504, 8.176, 16.336], [5.426, 10.333, 23.831], [7.246, 10.275, 19.787], [0.178, 7.573, 22.07], [5.647, 8.337, 16.833], [5.343, 1.868, 16.293], [8.925, 10.334, 23.835], [5.245, 7.391, 18.56], [8.928, 1.205, 22.36], [3.677, 9.041, 23.459], [0.163, 10.164, 19.566], [1.927, 7.895, 23.889], [5.478, 1.038, 20.206], [6.484, 9.752, 14.932], [7.179, 10.291, 21.875], [3.676, 7.567, 22.073], [5.528, 8.912, 19.817], [8.951, 0.851, 20.241], [1.857, 6.426, 16.442], [3.579, 9.981, 19.751], [0.176, 2.325, 22.068], [2.151, 2.127, 18.334], [10.15, 4.547, 15.507], [7.178, 7.568, 22.072], [8.924, 5.083, 23.832], [1.868, 7.321, 18.398], [3.748, 0.675, 18.059], [10.528, 6.046, 18.227], [5.427, 2.641, 23.885], [3.673, 5.04, 21.879], [10.512, 4.882, 19.847], [8.933, 3.812, 19.636], [7.174, 5.042, 21.877], [3.676, 2.318, 22.071], [5.425, 5.082, 23.835], [3.676, 3.79, 23.462], [8.928, 2.642, 23.888], [1.924, 1.207, 22.357], [3.947, 3.131, 18.94], [5.427, 7.892, 23.885], [7.177, 3.789, 23.46], [1.927, 5.084, 23.842], [6.639, 6.729, 14.63], [8.542, 5.047, 13.487], [6.902, 0.534, 18.01], [1.145, 8.875, 15.343], [1.613, 3.705, 19.534], [8.595, 0.676, 14.466], [6.902, 8.126, 15.544], [0.535, 0.944, 18.072], [2.239, 4.696, 14.289], [1.267, 4.844, 15.92], [8.965, 2.619, 17.265], [2.143, 1.832, 13.645], [4.834, 4.811, 15.812], [3.725, 6.004, 18.262], [3.514, 8.53, 18.232]]}, "run_times": ["melt and quench of 2 cells with the learned potential PET-MAD, 64 runs (159 atoms): 2,054 to 6,371 s each on 4 vCPUs (AMD EPYC, Intel Xeon).", "r²SCAN relaxation, 125 runs (159 atoms): 105 to 773 s each on 16 vCPUs (AMD EPYC, Intel Xeon).", "HSE06 single point, 4 runs (159 atoms): 440 to 1,208 s each on 16 vCPUs (AMD EPYC, Intel Xeon)."]}